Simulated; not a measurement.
{"formula": "SnB4O7", "space_group": "Pmn2_1", "property": "point defect", "of": {"defect": "O vacancy", "site": ["O", "4b", 0.1382, 0.7273, 0.7744]}, "method": {"name": "HSE06 supercell at one k-point, with the atoms held where r²SCAN left them after a search in PBEsol, and corrected for its size", "program": "VASP 6.6.1, with our DFT code for the band gap and the permittivities, and pydefect 0.10.1 for the correction", "known_error": "Seven anion vacancies' levels were 0.5 eV from measured ones on average."}, "notes": ["The remaining notes are on the crystal's structure and ground state.", "The measured crystal that matches it was made under high pressure, and may be only metastable at normal pressure.", "The gap in r²SCAN is typically 20 to 30% too narrow, by our tests."], "caution": "Some of these results are doubtful; see the notes after them.", "values": {"host_band_gap_eV": 4.79, "stable_charges": [2, 0], "further_charges_may_be_stable": true, "transition_levels": [{"charges": "+2/0", "above_valence_band_eV": 2.28, "below_conduction_band_eV": 2.52}]}, "structure": {"cell": {"a": 10.872, "b": 4.451, "c": 4.237}, "sites": [["Sn", "2a", 0, 0.1705, 0], ["B", "4b", 0.1227, 0.6721, 0.445], ["B", "4b", 0.2489, 0.8238, 0.9143], ["O", "2a", 0, 0.768, 0.3361], ["O", "4b", 0.1382, 0.7273, 0.7744], ["O", "4b", 0.143, 0.3591, 0.3645], ["O", "4b", 0.2189, 0.8713, 0.2684]], "relaxed_in": "r²SCAN", "starting_structure": "a measured one from the Crystallography Open Database"}, "ground_state": {"method": "r²SCAN", "program": "our DFT code", "energy_above_hull_meV_per_atom": 0, "magnetic_order": "none"}, "notes_on_the_results": {"notes": ["Charges from +2 to 0 were calculated, in a supercell of 120 atoms whose images lie 9.6 Å apart. There, at one mean-value k-point, away from Γ, VASP relaxed nine defect structures with PBEsol, and then, with r²SCAN, the best at each charge that the defect held. A relaxation stops, often at its first step in the second functional, once it is predicted to gain under 4 meV more in the first or 8 meV in the second, and that gain is counted. One that runs out of steps may have up to 50 meV left. The size correction (after Kumagai and Oba) uses a static permittivity of 13 to 27 by axis. Of three sites it is on the one that is lowest at a charge of +2, by 0.00 and 0.28 eV in PBEsol. Its other charges were started only there, and on another site its levels may differ. Of the four sites that O has, only three were calculated.", "VASP then ran HSE06 on three of the defect's structures and on the perfect cell, with the atoms held. Those are the states that were stable in r²SCAN or might become so, and the hybrid hasn't tested any other charge. The valence-band top is the perfect cell's highest level, moved by r²SCAN's step from its k-point to the true top, and the gap of 4.8 eV is HSE06's by our DFT code. These values leave out spin–orbit coupling, which narrows the ground state's gap by 0.05 eV.", "As the Fermi level rises through the gap, the defect's charge goes from +2 to 0. (+2/0) lies 2.28 eV above the valence-band top and 2.52 eV below the conduction-band bottom. It takes more than one electron at once (negative U), and there the charge +1 lies 0.61 eV higher. No negative state was found to be stable in the gap.", "Counting from the valence-band top, the study from r²SCAN's energies, in the same gap, has (+2/0) at 2.28 eV.", "At a charge of +2, its 2 nearest B (at first 1.42 Å away) move about 0.4 Å outwards. At a charge of 0, its 2 nearest B (at first 1.42 Å away) move about 0.2 Å inwards.", "No run was made at a negative charge, since the search stops where PBEsol shows no level of the defect's own for more electrons, so such a state isn't ruled out.", "HSE06 often makes so wide a gap too narrow, by a few tenths of an eV or, in the widest, by over 2 eV, so levels may lie further from one edge or both than is given, and one just inside the true gap may be missed."]}, "run_times": {"this_property": ["Our DFT code, r²SCAN single point (24 atoms, 60 k-points): 15 s on 4 vCPUs (AMD EPYC).", "Our DFT code, HSE06 single point with band energies (24 atoms, 36 k-points, bands at 1 k-point): 51 s on 16 vCPUs (AMD EPYC).", "Our DFT code, r²SCAN single point with band energies (24 atoms, 147 k-points, bands at 4 k-points): 25 s on 4 vCPUs (AMD EPYC).", "Our DFT code, r²SCAN DFPT Γ-point phonons, permittivity and Born charges with their ground state (24 atoms, 60 k-points, further k-points of its own for the field's response): 56 s on 16 vCPUs (AMD EPYC).", "pydefect, finite-size charge corrections, 10 runs: 2 to 4 s each on 4 vCPUs (AMD EPYC), summing to 26 s.", "Its runs, timed or not, include those on the perfect crystal, and the semilocal search for the defect's structures."]}}